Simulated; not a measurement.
{"formula": "Tl2BrCl", "space_group": "Fm-3m", "property": "Bader charges", "method": {"name": "r²SCAN+rVV10, with Bader's analysis of the density", "program": "our DFT code", "known_error": "In our tests on over 100 crystals, our DFT code's and VASP's mean charges of an element differed by 0.01 e in the median, and by about 0.3 e at most, in perchlorates, where our DFT code's match a calculation with all the electrons."}, "notes": ["A Bader charge is not an oxidation state: in a salt it's usually smaller, and in an alloy it also counts how the atoms share the space.", "Our own script averages the atoms' charges, and gives any maximum of the density on a bond between two like atoms of a non-metal or metalloid to those atoms.", "The values leave out spin–orbit coupling.", "The remaining notes are on the crystal's structure and ground state.", "Without spin–orbit coupling, the gap in r²SCAN+rVV10 of a halide of Tl or Pb is typically about 10% too narrow.", "With spin–orbit coupling a gap in r²SCAN+rVV10 is usually too narrow, so it needn't be nearer the real one than the gap without."], "values": {"mean_charges_e": {"Tl": 0.7, "Br": -0.65, "Cl": -0.74}, "mean_basin_volumes_Å3": {"Tl": 28.1, "Br": 31.5, "Cl": 28.5}}, "structure": {"cell": {"a": 7.746}, "sites": [["Tl", "8c", 0.25, 0.25, 0.25], ["Br", "4a", 0, 0, 0], ["Cl", "4b", 0.5, 0.5, 0.5]], "relaxed_in": "r²SCAN+rVV10", "starting_structure": "a calculated one from the Alexandria database"}, "ground_state": {"method": "r²SCAN+rVV10", "program": "our DFT code", "energy_above_hull_meV_per_atom": 6, "magnetic_order": "none"}, "run_times": {"this_property": ["Our DFT code, r²SCAN+rVV10 single point with Bader charges (4 atoms, 7×7×7 k-mesh): 9 s on 4 vCPUs (Intel Xeon)."]}}